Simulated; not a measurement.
{"formula": "Ba3Ir4Ga4", "space_group": "I-43m", "property": "optical response and colour of a metal", "method": {"name": "r²SCAN", "program": "dft", "known_error": "In our tests on 21 metals, its reflectance near 633 nm missed the measured one by 4 percentage points in the median, but by 19 to 28 in copper, TiN and AuAl₂, and in an earlier test by 38 in VN."}, "notes": ["The spectrum is that of independent particles, without local fields or spin–orbit coupling. The free electrons' damping isn't calculated, but taken as 0.1 eV. The transitions between bands are smeared by 0.1 eV, and their lifetimes, which would smooth peaks and dips, are left out.", "A reflectance is a flat surface's at normal incidence, and the colour is that of its mirror reflection in daylight. They and ε are means over polarisations. The film is free-standing and has that mean ε, and the sunlight is AM1.5G. The sphere is far smaller than the wavelength, and a value for a range is a mean over photon energy. The dip is the lowest clear local minimum from 390 to 750 nm, and its place is only rough.", "The lowest plasmon is taken as the first energy at which ε₁ rises through zero with an ε₂ under 2, or under 5 if that zero is sharp. The strongest peak of energy loss can lie far higher. Over 8 eV ε₁ often grazes zero, so the plasmon can be many eV wide, and another zero could have counted. Its energy hasn't been tested against measurement."], "caution": "The crystal's structure or ground state is in some doubt; see the notes after the results.", "values": {"unscreened_plasma_energy_of_free_electrons_eV": 2.97, "lowest_plasmon_eV": 11.86, "interband_onset_eV": null, "reflectance_percent": {"450 nm": 31, "550 nm": 49, "633 nm": 52, "650 nm": 51}, "permittivity_at_633_nm": {"ε1": -0.47, "ε2": 17}, "dip_in_reflectance": {"wavelength_nm": 470, "reflectance_percent": 29}, "interband_ε2": {"0.5 eV": 59, "0.75 eV": 45, "1 eV": 14, "1.25 eV": 16, "1.5 eV": 18, "2 eV": 16, "3 eV": 12, "5 eV": 7.1}, "plasmonic_quality_−ε1/ε2_at_633_nm": 0.03, "colour_CIELAB": {"L*": 74, "a*": 1, "b*": 18, "C*": 18}, "sunlight_absorbed_by_an_opaque_piece_percent": 49, "daylight_through_a_10_nm_film_percent": 37, "absorption_of_a_small_sphere_in_water_um2_per_um3": {"400 to 700 nm": 19, "700 to 1350 nm": 7.9}, "mean_interband_ε2_from_800_to_2500_nm": 28}, "structure": {"cell": {"a": 7.893}, "sites": [["Ba", "6b", 0, 0.5, 0.5], ["Ir", "8c", 0.1268, 0.1268, 0.1268], ["Ga", "8c", 0.3086, 0.3086, 0.3086]], "relaxed_in": "r²SCAN", "starting_structure": "a calculated one, made by putting other elements into a structure from the Materials Project or the Crystallography Open Database and relaxing it with the learned potential PET-OMat"}, "ground_state": {"method": "r²SCAN", "program": "dft", "energy_above_hull_meV_per_atom": 54, "magnetic_order": "none"}, "notes_on_the_results": {"notes": ["The mean ε₁ first rises through zero at 1.19 eV, but with an ε₂ of 16 that is too damped to count as a plasmon. The lowest zero that is sharp, or has little loss, is the plasmon at 11.86 eV.", "Up to 8 eV, the mean ε₂ of the transitions between bands has local peaks of 14 at 3.3 eV and 10 at 4.2 eV. It is already over 1 at 0.3 eV, the lowest energy that is looked at, so no onset is given. A clear window, in which it stays under 1 just above the plasmon, is looked for only where the plasmon lies under 5 eV.", "Between 0.5 and 5 eV, a small sphere of it in water absorbs with its most prominent peak at 2.44 eV, where its cross-section for each volume is 29 μm² per μm³ and ε is −0.44 + 7.7i. By 5 eV that cross-section has risen further, to 60. The sphere's plasmon needs ε₁ near −3.5 and a small ε₂.", "The remaining notes are on the crystal's structure and ground state.", "Spin–orbit coupling takes the ground state's density of states at the Fermi level from 0.82 to 0.60 per eV per atom. So large a change may come from a sharp peak, and is then unreliable."]}, "run_times": {"this_property": ["r²SCAN single point with independent-particle optics (11 atoms, 7×7×7 k-mesh, 183 bands, k·p interpolation between the k-points): 89 s on 4 vCPUs (AMD EPYC)."]}}